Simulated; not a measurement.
{"formula": "LiPuCl5", "space_group": "C2/c", "property": "electric field gradients and quadrupole couplings", "method": {"name": "r²SCAN+U (U = 1 eV on Pu)", "program": "dft", "known_error": "In our tests on 74 crystals, none a known magnet or with a U, 83 quadrupole couplings lay typically 10% from the measured ones, but small ones can be far off, and in four salts with nearly degenerate d orbitals Fe's Mössbauer splittings were mostly 1.6 to 3 times too large."}, "notes": ["The gradients are for atoms at rest. Vzz is the tensor's principal value of largest size. A coupling is the size of eQVzz/h, for the isotope's tabulated quadrupole moment Q (Stone, IAEA, INDC(NDS)-0833, 2021). A site's number counts its element's sites in the structure's order.", "Spin–orbit coupling is left out, which can move the gradients at and beside Pu. In our tests it moved some heavy elements' by next to nothing, and Bi's in Bi₂Se₃ by over half.", "The gradients are those of the magnetic state, whose order, uneven filling of the orbitals or slight distortion can give a site a gradient or an asymmetry that the structure's symmetry forbids. Where it makes a site's atoms differ, the largest is given. An NQR line leaves out the hyperfine field of that order, which would split it.", "The remaining notes are on the crystal's structure and ground state.", "r²SCAN+U can choose the wrong magnetic order, or give one to a crystal that really has none."], "caution": "Some of these results are doubtful; see the notes after them.", "structure": {"cell": {"a": 10.42, "b": 9.506, "c": 9.861, "beta": 118.09}, "sites": [["Li", "4e", 0, 0.1352, 0.25], ["Pu", "4c", 0.25, 0.25, 0], ["Cl", "4e", 0, 0.678, 0.25], ["Cl", "8f", 0.1191, 0.2971, 0.1606], ["Cl", "8f", 0.1645, -0.0076, 0.9691]], "relaxed_in": "r²SCAN+U (U = 1 eV on Pu)", "starting_structure": "a calculated one from the Alexandria database"}, "values": {"sites": {"Li": {"Vzz_1e21_V_per_m2": -0.015, "asymmetry": 0.75, "isotope": "7Li", "quadrupole_coupling_size_MHz": 0.014, "highest_NQR_line_MHz": 0.008}, "Pu": {"Vzz_1e21_V_per_m2": null}, "Cl1": {"Vzz_1e21_V_per_m2": 8.59, "asymmetry": 0.24, "Vzz_axis": "at 15° to its shortest bond (to Pu)", "isotope": "35Cl", "quadrupole_coupling_size_MHz": 17.0, "highest_NQR_line_MHz": 8.57}, "Cl2": {"Vzz_1e21_V_per_m2": 6.6, "asymmetry": 0.24, "Vzz_axis": "towards a neighbouring Pu", "isotope": "35Cl", "quadrupole_coupling_size_MHz": 13.0, "highest_NQR_line_MHz": 6.58}, "Cl3": {"Vzz_1e21_V_per_m2": 6.72, "asymmetry": 0.4, "Vzz_axis": "towards a neighbouring Pu", "isotope": "35Cl", "quadrupole_coupling_size_MHz": 13.3, "highest_NQR_line_MHz": 6.8}}}, "ground_state": {"method": "r²SCAN+U", "program": "dft", "energy_above_hull_meV_per_atom": 34, "magnetic_order": "ferromagnetic", "kind_of_order_is_decided_in_this_method": false}, "notes_on_the_results": {"notes": ["In 10²¹ V/m², Vzz comes out as +31.1 (asymmetry 0.92) at Pu. That isn't given as a value, since the f shell may be partly filled, and this calculation can't be relied on for which of its orbitals are filled.", "By Löwdin's projections, Cl1's p orbital along the axis of Vzz holds 1.69 electrons, and the two across it 1.82 each on average; Cl2's p orbital along the axis of Vzz holds 1.72 electrons, and the two across it 1.84 each on average; Cl3's p orbital along the axis of Vzz holds 1.73 electrons, and the two across it 1.85 each on average. These counts move charge from anions to cations, so they compare only between sites with like neighbours, and to about 0.03 electron. In our tests an imbalance of under 0.2 electron followed the gradient poorly.", "Where the asymmetry is near 1, Vzz's sign and axis say little.", "The remaining notes are on the crystal's structure and ground state.", "The ground state's moments on plutonium are the spins alone, without the orbital moments that spin–orbit coupling brings. The real moments on plutonium, and their order, may be quite different, or they may vanish.", "The magnetic order is undecided, since the lowest states are too close to rank with confidence.", "The gap depends on the order: in r²SCAN+U and on the same k-points, another state, with opposed spins and no net moment, has a gap that is 0.12 eV wider.", "The electrons with a U may settle in several states, and this is the lowest that a search found in this cell."]}, "run_times": {"this_property": ["r²SCAN+U single point with electric field gradients (14 atoms, 96 k-points, spin-polarised): 38 s on 16 vCPUs (Intel Xeon).", "r²SCAN+U single point (14 atoms, 96 k-points, spin-polarised): 25 s on 16 vCPUs (AMD EPYC).", "Together these used 17 vCPU-minutes."]}}